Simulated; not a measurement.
{"formula": "Rb3PbF6", "space_group": "P2_1/c", "property": "electric field gradients and quadrupole couplings", "method": {"name": "r²SCAN", "program": "dft", "known_error": "In our tests on 74 crystals, none a known magnet or with a U, 83 quadrupole couplings lay typically 10% from the measured ones, but small ones can be far off, and in four salts with nearly degenerate d orbitals Fe's Mössbauer splittings were mostly 1.6 to 3 times too large."}, "notes": ["The gradients are for atoms at rest. Vzz is the tensor's principal value of largest size. A coupling is the size of eQVzz/h, for the isotope's tabulated quadrupole moment Q (Stone, IAEA, INDC(NDS)-0833, 2021). A site's number counts its element's sites in the structure's order.", "Spin–orbit coupling is left out, which can move the gradients at and beside Pb. In our tests it moved some heavy elements' by next to nothing, and Bi's in Bi₂Se₃ by over half.", "We haven't compared a gradient at Pb with measurement, so the known error doesn't cover it.", "The gradients are those of the magnetic state, whose order, uneven filling of the orbitals or slight distortion can give a site a gradient or an asymmetry that the structure's symmetry forbids. Where it makes a site's atoms differ, the largest is given. An NQR line leaves out the hyperfine field of that order, which would split it.", "The remaining notes are on the crystal's structure and ground state.", "r²SCAN can choose the wrong magnetic order, or give one to a crystal that really has none."], "caution": "Some of these results are doubtful; see the notes after them.", "values": {"sites": {"Rb1": {"Vzz_1e21_V_per_m2": -2.32, "asymmetry": 0.27, "Vzz_axis": "at 36° to its shortest bond (to F)", "isotope": "87Rb", "quadrupole_coupling_size_MHz": 7.48, "highest_NQR_line_MHz": 3.79}, "Rb2": {"Vzz_1e21_V_per_m2": -2.96, "asymmetry": 0.95, "Vzz_axis": "at 76° to its shortest bond (to F)", "isotope": "87Rb", "quadrupole_coupling_size_MHz": 9.57, "highest_NQR_line_MHz": 5.45}, "Pb": {"Vzz_1e21_V_per_m2": 3.39, "asymmetry": 0.34}, "F1": {"Vzz_1e21_V_per_m2": 7.68, "asymmetry": 0.11}, "F2": {"Vzz_1e21_V_per_m2": 7.81, "asymmetry": 0.1}, "F3": {"Vzz_1e21_V_per_m2": 7.93, "asymmetry": 0.03}}}, "structure": {"cell": {"a": 6.602, "b": 6.91, "c": 11.381, "beta": 124.59}, "sites": [["Rb", "2a", 0, 0, 0], ["Rb", "4e", 0.2262, 0.0554, 0.7458], ["Pb", "2d", 0.5, 0, 0.5], ["F", "4e", 0.177, 0.1793, 0.4504], ["F", "4e", 0.2554, 0.7362, 0.4276], ["F", "4e", 0.3924, 0.058, 0.2772]], "relaxed_in": "r²SCAN", "starting_structure": "a calculated one from the Alexandria database"}, "ground_state": {"method": "r²SCAN", "program": "dft", "energy_above_hull_meV_per_atom": 46, "magnetic_order": "antiferromagnetic", "kind_of_order_is_decided_in_this_method": false}, "notes_on_the_results": {"notes": ["Where the asymmetry is near 1, Vzz's sign and axis say little.", "The remaining notes are on the crystal's structure and ground state.", "The magnetic order is undecided, since the lowest states are too close to rank with confidence.", "The gap depends on the order: in r²SCAN and on the same k-points, another state, with a net moment of 1.0 μB per formula unit, has a gap that is 0.24 eV narrower.", "The ground state's band edges weren't searched for again with spin–orbit coupling, so its gap with that may be too wide.", "Where a spin is spread over several atoms, as here, the gap in r²SCAN was typically about half of HSE06's in our tests.", "By the formula's charges, its Pb has a partly filled s shell, so in the real crystal those ions may split into two valences, and have no moments. In our tests the lowest forms of BaBiO₃, SrBiO₃ and BiO₂ had two Bi sites and no moments."]}, "run_times": {"this_property": ["r²SCAN single point with electric field gradients (40 atoms, 48 k-points, spin-polarised): 22 s on 16 vCPUs (AMD EPYC)."]}}